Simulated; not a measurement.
{"formula": "Na4La3YTe8", "space_group": "R-3m", "property": "orbital make-up of the electronic states", "method": {"name": "r²SCAN+rVV10, with Löwdin's projections of the states", "program": "our DFT code", "known_error": "In our tests on 61 crystals, our DFT code and VASP agreed within 0.05 eV on a centre and 1 point on a share nine times in ten, but another choice of orbitals often changes a share by 10 to 60% of itself, and typically moves a centre by 0.1 eV, or by 0.3 for an early metal's d and 0.7 for a metal's p."}, "notes": ["Our DFT code projects the states on free atoms' orbitals, made orthogonal by Löwdin's method, and our own script averages over energy, so counts and shares are approximate.", "A shell's centre is the mean energy of the middle 80% of its filled states, over all its element's atoms, and its marks are the means around their 10% and 90% points. Its count includes its share of the bonds, so a formally empty shell has one too.", "Energies are from the valence-band top, and states are counted down to −12 eV, or −17 for La 5d, Y 4d, Te 5s and Te 5p. A shell may have gaps between its marks, so its centre is a mean and needn't be a level. Weight in a distant band can pull a mark far out, and the centre too.", "The shares of the highest filled and the lowest empty state are means over any states that are degenerate with them. Those within 0.3 eV can differ, since a flatter band nearby can outweigh that state.", "The rest of the states lies in shells that aren't named, such as most elements' outer s, or in no orbital, as between the atoms. Most metals' empty p shells aren't projected on, so their neighbours' counts and shares take in part of that weight.", "The d shells of La and Y are wide enough to take in part of the neighbours' states, so their weight in the filled states can be too high.", "The f shell of La is empty in the free atom, so its count is mixed in from other states, and its weight in the filled states depends much on the projection.", "r²SCAN puts the empty f levels of La too low, so their share of the lowest empty states can be too high.", "These states are calculated without spin–orbit coupling, which would split Te 5p.", "The remaining notes are on the crystal's structure and ground state.", "The gap in r²SCAN+rVV10 is typically 20 to 30% too narrow, by our tests.", "With spin–orbit coupling a gap in r²SCAN+rVV10 is usually too narrow, so it needn't be nearer the real one than the gap without."], "values": {"filled_shells": {"La 5d": {"electrons_per_atom": 1.8, "centre_eV": null, "lower_mark_eV": null, "upper_mark_eV": -0.9}, "La 4f": {"electrons_per_atom": 0.2, "centre_eV": -0.8, "lower_mark_eV": -3.0, "upper_mark_eV": -0.2}, "Y 4d": {"electrons_per_atom": 1.8, "centre_eV": null, "lower_mark_eV": null, "upper_mark_eV": -0.9}, "Te 5s": {"electrons_per_atom": 1.7, "centre_eV": -9.82, "lower_mark_eV": -10.1, "upper_mark_eV": -9.5}, "Te 5p": {"electrons_per_atom": 4.8, "centre_eV": -1.42, "lower_mark_eV": -2.5, "upper_mark_eV": -0.5}}, "shares_within_0.3_eV_of_the_valence_band_top_percent": {"Te 5p": 90, "La 4f": 5, "La 5d": 2, "Y 4d": 1, "the rest": 2}, "shares_within_0.3_eV_of_the_conduction_band_bottom_percent": {"La 5d": 60, "Y 4d": 19, "Te 5p": 8, "La 4f": 3, "the rest": 9}, "shares_of_the_highest_filled_state_percent": {"Te 5p": 91, "La 4f": 8, "the rest": 1}, "shares_of_the_lowest_empty_state_percent": {"La 5d": 61, "Y 4d": 22, "Te 5p": 7, "the rest": 8}}, "structure": {"cell": {"a": 9.126, "c": 22.226}, "sites": [["Na", "3a", 0, 0, 0], ["Na", "9e", 0.5, 0, 0], ["La", "9d", 0.5, 0, 0.5], ["Y", "3b", 0, 0, 0.5], ["Te", "6c", 0, 0, 0.2492], ["Te", "18h", 0.1616, 0.8384, 0.5806]], "relaxed_in": "r²SCAN+rVV10", "starting_structure": "a calculated one from the Alexandria database"}, "ground_state": {"method": "r²SCAN+rVV10", "program": "our DFT code", "energy_above_hull_meV_per_atom": 5, "magnetic_order": "none"}, "notes_on_the_results": {"notes": ["Part of La 5d lies far down, among the s bands, which pull its lower mark down to −8.5 eV, and can pull its centre too, which comes out at −2.20 eV, so neither is given as a value.", "Part of Y 4d lies far down, among the s bands, which pull its lower mark down to −8.2 eV, and can pull its centre too, which comes out at −2.11 eV, so neither is given as a value."]}, "run_times": {"this_property": ["Our DFT code, r²SCAN+rVV10 single point with density of states (16 atoms, 4×4×4 k-mesh, 8×8×8 k-mesh for the density of states): 89 s on 16 vCPUs (Intel Xeon)."]}}